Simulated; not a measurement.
{"formula": "HfZrCo2Zn", "space_group": "Imm2", "property": "Bader charges", "method": {"name": "r²SCAN, with Bader's analysis of the density", "program": "our DFT code", "known_error": "In our tests on over 100 crystals, our DFT code's and VASP's mean charges of an element differed by 0.01 e in the median, and by about 0.3 e at most, in perchlorates, where our DFT code's match a calculation with all the electrons."}, "notes": ["A Bader charge is not an oxidation state: in a salt it's usually smaller, and in an alloy it also counts how the atoms share the space.", "Our own script averages the atoms' charges, and gives any maximum of the density on a bond between two like atoms of a non-metal or metalloid to those atoms.", "Electrons between the atoms, as in an electride, count as an atom's unless the density has a maximum there.", "The values leave out spin–orbit coupling.", "The remaining notes are on the crystal's structure and ground state.", "r²SCAN puts the magnetic metals Cr, Fe and Co too low in energy beside many of their compounds, so one that has been made can seem unstable, most of all where that element is among its competing phases.", "r²SCAN can give a metal moments that are too large, or that the real one lacks, and can choose the wrong order."], "structure": {"cell": {"a": 4.106, "b": 5.122, "c": 7.432}, "sites": [["Hf", "2a", 0, 0, 0], ["Zr", "2a", 0, 0, 0.417], ["Co", "4d", 0, 0.2823, 0.7066], ["Zn", "2b", 0, 0.5, 0.2084]], "relaxed_in": "r²SCAN", "starting_structure": "a calculated one from the Open Quantum Materials Database"}, "values": {"mean_charges_e": {"Hf": 1.39, "Zr": 1.41, "Co": -1.21, "Zn": -0.39}, "mean_basin_volumes_Å3": {"Hf": 15.0, "Zr": 14.5, "Co": 16.7, "Zn": 15.2}}, "ground_state": {"method": "r²SCAN", "program": "our DFT code", "energy_above_hull_meV_per_atom": 72, "magnetic_order": "antiferromagnetic"}, "run_times": {"this_property": ["Our DFT code, r²SCAN single point with Bader charges (10 atoms, 576 k-points, spin-polarised): 61 s on 16 vCPUs (AMD EPYC)."]}}